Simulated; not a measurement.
{"formula": "CsSb4F13", "space_group": "I-4", "property": "relaxed structure and formation energy", "method": {"name": "r²SCAN", "program": "dft", "known_error": "On oxides and halides in our tests, it missed measured formation enthalpies by 0.07 eV per atom and volumes by 1% on average. Its competing phases and elements may have used any of our builds. Put on one zero, their energies agreed within 0.13 meV per atom in nine of ten, but about one magnetic run in fifty ended in another state."}, "notes": ["A learned potential took the relaxation's first steps, and DFT finished it. No distortion of lower symmetry was looked for, except any that an order of spins or orbitals brings, so the crystal may be unstable against one.", "The values with spin–orbit coupling rest on a further run, with no atom moved. All the others leave it out.", "The hull is built from a list of measured and predicted phases of these elements, in the same method. Most of those were relaxed by a learned potential and then loosely by DFT, which in a few left the potential's cell as it was.", "A label such as F1 counts that element's sites, in the structure's order.", "The formation energy is relative to bcc Cs, rhombohedral Sb and F₂ molecules.", "The gap of a halide in r²SCAN is typically 25 to 35% too narrow, by our tests."], "structure": {"cell": {"a": 9.582, "c": 6.833}, "sites": [["Cs", "2a", 0, 0, 0], ["Sb", "8g", 0.0175, 0.3023, 0.4923], ["F", "2c", 0, 0.5, 0.25], ["F", "8g", 0.0785, 0.3663, 0.9082], ["F", "8g", 0.0771, 0.8473, 0.6417], ["F", "8g", 0.1025, 0.7611, 0.2817]], "relaxed_in": "r²SCAN", "before_relaxation": {"source": "a guess, made by putting other elements into another crystal's structure, and relaxing or resizing it with learned potentials", "space_group": "I-4", "cell": {"a": 9.654, "c": 6.705}, "sites": [["Cs", "2a", 0, 0, 0], ["Sb", "8g", 0.0166, 0.3024, 0.4924], ["F", "2c", 0, 0.5, 0.25], ["F", "8g", 0.0786, 0.3651, 0.9082], ["F", "8g", 0.0806, 0.8472, 0.6414], ["F", "8g", 0.1023, 0.7601, 0.275]]}}, "values": {"formation_energy_eV_per_atom": -2.587, "energy_above_hull_meV_per_atom": 0, "cohesive_energy_eV_per_atom": 3.83, "band_gap_eV": 5.22, "gap_is_direct": false, "least_direct_gap_eV": 5.45, "density_g_per_cm3": 4.59, "volume_Å3_per_atom": 17.43, "magnetic_order": "none", "formation_energy_with_spin_orbit_eV_per_atom": -2.577, "band_gap_with_spin_orbit_eV": 5.17, "least_direct_gap_with_spin_orbit_eV": 5.4, "dimensions_of_bonding": 3, "is_polar": false, "nearest_neighbours_Å": {"Sb–F": 1.94, "Cs–F": 2.95}, "neighbours": {"Cs": "12 F (4 at 2.95, 4 at 3.15 and 4 at 3.64 Å)", "Sb": "5 F (3 at 1.94 to 1.98 and 2 at 2.52 to 2.68 Å) [SbF₃ trigonal pyramid; 2 more F at 2.95 to 2.97 Å]", "F1": "4 Sb at 2.52 Å", "F2": "1 Sb at 1.97 Å and 1 Cs at 3.64 Å", "F3": "2 Sb at 1.98 and 2.68 Å (123° apart) and 1 Cs at 2.95 Å", "F4": "1 Sb at 1.94 Å and 1 Cs at 3.15 Å"}, "shortest_distances_of_other_pairs_Å": {"Sb–Sb": 3.8}, "lowest_mixture_of_other_formulas": [{"formula": "CsSb2F7", "space_group": "C2/c", "share_of_atoms": 0.556, "formation_energy_eV_per_atom": -2.66, "structure_is_from": "the Materials Project"}, {"formula": "SbF3", "space_group": "Ama2", "share_of_atoms": 0.444, "formation_energy_eV_per_atom": -2.482, "structure_is_from": "the Materials Project"}], "energy_above_that_mixture_meV_per_atom": -6}, "measured": ["Measured on CsSb4F13 (I4/m): volume 17.51 Å³/atom (diffraction)."], "notes_on_the_results": {"notes": ["Through its 5 F, Sb shares corners with 5 Sb (Sb–F–Sb 98 to 123°). That count leaves out Cs.", "Learned potentials relaxed some other structures of this formula and put them higher, and DFT didn't calculate them. The nearest is in space group I4/m, and is estimated to lie about 75 meV per atom higher.", "The relaxed crystal is itself among the listed phases, one built by analogy with a form of KSb₄F₁₃.", "No moments survive from a start with parallel spins.", "The band gap is indirect, from Γ to a point near k = (0, 0, 0.72). The least direct gap lies at a point near k = (0.01, 0.01, 0.47). Here k is in the reciprocal axes of the conventional cell."]}, "run_times": {"relaxation_and_ground_state": ["The learned potential PET-MAD, first guess at the structure, which DFT may not use (18 atoms): 19 s on 4 vCPUs (AMD EPYC).", "r²SCAN single point, 2 runs (18 atoms): 12 s (3×3×3 k-mesh) and 27 s (32 k-points, spin-polarised) on 4 vCPUs (Intel Xeon).", "r²SCAN relaxation (18 atoms, 32 k-points, 9 steps): 41 s on 4 vCPUs (Intel Xeon).", "r²SCAN relaxation (18 atoms, 160 k-points, 2 steps): 18 s on 16 vCPUs (Intel Xeon).", "r²SCAN single point with band energies (18 atoms, 32 k-points, bands at 45 k-points): 10 s on 16 vCPUs (Intel Xeon).", "r²SCAN single point with band energies, 2 runs (18 atoms, 32 k-points): 31 s (bands at 24 k-points) and 35 s (bands at 30 k-points) on 4 vCPUs (Intel Xeon).", "r²SCAN+SOC single point with band energies (18 atoms, 3×3×3 k-mesh, bands at 11 k-points): 18 s on 16 vCPUs (Intel Xeon).", "Together these used 23 vCPU-minutes."]}}